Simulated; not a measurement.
{"step": "Si2H6* → SiH3SiH2* + H*", "covered_by": "CO*, 6 in the cell, or 5.7 a nm²", "face": "δ-Ni₂Si(100)", "about": "Part of a network of reactions for the thermal atomic layer deposition of Ni2Si on itself. The slab was cut from the crystal at rev-vdW-DF2's lattice (a = 5.016, b = 3.715, c = 7.040 Å), and is 6.9 Å thick, with its lowest 44% of atoms held and Ni outermost. In rev-vdW-DF2 it had the lowest surface energy, by only 1 to 3%, of 57 endings of 9 low-index faces that aren't polar, each in its smallest cell, at chemical potentials midway between those of the film's equilibria with its two neighbouring solids. In rev-vdW-DF2's tests of this slab with Cl, CO and an adatom, a finer k-mesh than the energies' moved an energy of adsorption by up to 0.007 eV (0.5%), a wider cell (where the site was the same) by 0.009 eV (0.7%), and more held layers by 0.07 eV (5.0%), where the percentages are of those energies' mean size. The film is taken to be this form of the crystal, though it may grow in another, or be amorphous.", "method": "Plane-wave PAW DFT in our DFT code. rev-vdW-DF2 made the structures and vibrations, from starts that learned potentials proposed, and r²SCAN+rVV10, optB88-vdW and RPBE are single points on those structures. optB88-vdW is close kin to rev-vdW-DF2, so their agreement shows little. RPBE has no dispersion, so it binds large fragments too weakly, to the slab and to each other. A star marks what is adsorbed. Energies are electronic, with no zero-point energy unless they say so. PET-MAD ran with D3 dispersion. The slab is Ni48Si24, with its lowest 32 atoms held, in a cell of 1.05 nm² by 25 Å, with a dipole correction. Its k-mesh is 2×2 shifted for structures and 3×3 for energies, which are extrapolated from a Gaussian smearing of 0.2 eV. Each energy had a search for lower electronic states. rev-vdW-DF2's also tested for a magnet, and the other methods have spin only where it found one. In a bond or a structure the slab's atoms are marked (s) and the layer's (l), and z is from the slab's highest atom under the layer alone. Atoms count as bonded within 1.22 times the sum of their covalent radii plus 0.1 Å, and hollows of different stacking aren't told apart. Wavenumbers are with the slab held still, so by the reduced mass the stretch of a bond to one of its atoms is too low, by up to about half where that atom is much the lighter. The layer is held still too, so the stretch of a heavy atom's bond to one of its light atoms can be several times too low. The layer's copies are spectators, and whatever the equation names is added to them. Every structure has that same count, which stay whole on the slab but are arranged anew, and its energy is taken against the layer alone, as its own search arranged it, which needn't be the lowest way. What is added can squeeze the spectators into the rest of a small cell, which can cost more than on a wide face at this coverage. Only a metal atom that is added, bare or in a complex, may bond to spectators, and not if one of its ligands is their like. Any other bond to one counts as another species, and so as another step. Whether such a layer would form, or last at a process's temperature, isn't tested here. Each reactant and product is at its lowest found, in a cell of its own with the whole layer. But Si2H6* was sought by landing the free molecule, so a lower form may lie behind a barrier. A path may pass through such a form, and the values still count from the given one.", "the_layer_alone_in_rev-vdW-DF2": {"copies_by_their_bonds": {"C to 1 Ni": 6}}, "search": "The learned potential PET-MAD began 18 scans and 40 guesses with the bonds half made, tried tops in 80 further arrangements of the spectators, and refined the lowest. DFT tried 3 of its lowest paths, and a lower one may exist. Moves between sites, of the spectators too, are taken to be faster than the step.", "known_errors": ["Against 15 barriers of small molecules on Ru, Rh, Ir and NiAl, derived from measurements (three are those of functionals that match molecular beams, one of them RPBE), the mean absolute error was 0.41 eV (46% of the mean size) in rev-vdW-DF2, 0.50 (55%) in r²SCAN+rVV10, 0.35 (39%) in optB88-vdW and 0.16 (18%) in RPBE. On average rev-vdW-DF2 put the 7 from the gas 0.56 eV (77%) too low, the 5 splittings on the surface 0.29 eV (31%) too low and the 3 recombinations 0.28 eV (22%) too high. In rev-vdW-DF2, 29 differences between them of over 0.2 eV (0.87 on average) were 58% off, and 86% had the right sign. So rev-vdW-DF2 missed our pass mark (0.2 eV and 25%, with differences under 50% off and 85% right in sign). RPBE met it. Trends between faces are barely tested. No measured case had a halogen, a precursor or a large ligand, or was on Mo or a silicide.", "That check is of clean faces. Among spectators only two values were checked, water's binding among O on Ru and CO's barrier to burning among O on Rh (with 0.44 of a layer, against the measured 0.5), and the mean absolute error was 0.18 eV (20% of the mean size) in rev-vdW-DF2, 0.33 (37%) in r²SCAN+rVV10, 0.18 (21%) in optB88-vdW and 0.27 (30%) in RPBE. These are too few for a pass.", "A lower arrangement may exist. A fragment that is no step's reactant has seldom had such a start.", "Of 161 random states and tops on covered faces, a search twice as long from another seed found one lower by over 0.1 eV for 29 (18%), by 1.12 eV at most, and only a higher one for 25. It found one for 1 of the 2 that had none.", "In 14 random cases with no spin in the narrower cells, VASP's r²SCAN+rVV10 gave the saddles' heights over their two ends within 0.008 eV of this program's on average (1.0% of their mean size), and 0.04 eV at worst."], "outcome": "The top is a saddle that was converged on DFT's forces, with a negative curvature along its mode. DFT relaxations from its two sides gave the structures before and after it. Those could stop at 0.05 eV/Å, so either may be a shelf and no true minimum.", "top_above_the_reactants_eV": {"covered": {"rev-vdW-DF2": 0.14, "r²SCAN+rVV10": 0.14, "optB88-vdW": 0.18, "RPBE": 0.16, "range": "0.04 eV, 26% of their mean size (0.04 eV without RPBE)"}, "clean": {"rev-vdW-DF2": 0.02, "r²SCAN+rVV10": 0.01, "optB88-vdW": 0.04, "RPBE": 0.03}}, "top_above_the_free_molecule_eV": {"covered": {"rev-vdW-DF2": -1.37, "r²SCAN+rVV10": -1.62, "optB88-vdW": -1.25, "RPBE": 0.07, "range": "1.69 eV, 157% of their mean size (0.37 eV without RPBE)", "signs": "differ, but only by RPBE's"}, "clean": {"rev-vdW-DF2": -2.98, "r²SCAN+rVV10": -3.44, "optB88-vdW": -2.67, "RPBE": -2.03}}, "top_above_the_products_eV": {"covered": {"rev-vdW-DF2": 0.35, "r²SCAN+rVV10": 0.44, "optB88-vdW": 0.41, "RPBE": 0.49, "range": "0.14 eV, 33% of their mean size (0.09 eV without RPBE)"}, "clean": {"rev-vdW-DF2": 0.15, "r²SCAN+rVV10": 0.15, "optB88-vdW": 0.13, "RPBE": 0.13}}, "reaction_energy_eV": {"clean": {"rev-vdW-DF2": -0.13, "r²SCAN+rVV10": -0.14, "optB88-vdW": -0.1, "RPBE": -0.1}}, "rise_of_the_top_from_the_clean_face_eV": {"rev-vdW-DF2": 1.61, "r²SCAN+rVV10": 1.82, "optB88-vdW": 1.42, "RPBE": 2.09, "range": "0.67 eV, 39% of their mean size (0.40 eV without RPBE)", "signs": "agree"}, "entrance": "PET-MAD pressed the molecule through the layer onto the slab and lifted it off in several ways, and DFT relaxed only the highest point of the lowest one or two, with the height of its centre held and springs that keep its bonds from stretching far, which can raise it. A point whose layer then moved by over 0.8 Å is passed over, so the easiest way in may be lower. It lay 4.9 Å from the slab, and at -0.16 eV against the free molecule in rev-vdW-DF2. So no clear barrier over the gas was seen, but the potential may hide one further in. The layer moved by up to 0.3 Å in that relaxation, so a point further in may lie higher.", "rates": {"about": "By transition-state theory, at kT/h over the highest in free energy of the top and the two sides, with no tunnelling, diffusion or count of equivalent paths. Where two fragments meet, a constant is per site, and is to be multiplied by both coverages. The adsorbate's atoms vibrate harmonically on a rigid slab, with imaginary modes and those under 50 cm⁻¹ raised to that, which understates the entropy of what is loosely bound. They leave out the layer's own vibrations and the entropy of its arrangements.", "°C": [200, 300, 400], "forward": {"rev-vdW-DF2_zero_point_change_to_the_top_eV": -0.06, "rev-vdW-DF2_prefactor_over_the_top_at_300_°C_per_s": "1.3e+13", "log10_rate_constant_per_s": {"rev-vdW-DF2": [12.2, 12.4, 12.5], "r²SCAN+rVV10": [12.2, 12.4, 12.6], "optB88-vdW": [11.7, 12.0, 12.2], "RPBE": [12.0, 12.2, 12.4], "range": [0.5, 0.4, 0.4], "range_without_RPBE": [0.5, 0.4, 0.4]}}, "backward": {"rev-vdW-DF2_zero_point_change_to_the_top_eV": -0.01, "rev-vdW-DF2_prefactor_over_the_top_at_300_°C_per_s": "5.7e+12", "log10_rate_constant_per_s": {"rev-vdW-DF2": [9.1, 9.8, 10.2], "r²SCAN+rVV10": [8.2, 9.0, 9.6], "optB88-vdW": [8.5, 9.3, 9.8], "RPBE": [7.7, 8.6, 9.3], "range": [1.4, 1.2, 0.9], "range_without_RPBE": [0.9, 0.8, 0.6]}}, "from_the_gas": {"about": "Of an ideal gas that is trapped at every collision, and then either leaves or takes this step, on 15 sites a nm². It assumes a free way to where the path begins, which may be a ready hole in the layer, so the real chance may be orders of magnitude lower.", "collisions_per_site_and_s_at_10_Pa": [10000.0, 9300.0, 8600.0], "log10_chance_per_collision_if_the_way_in_is_free": {"rev-vdW-DF2": [0.0, 0.0, 0.0], "r²SCAN+rVV10": [0.0, 0.0, 0.0], "optB88-vdW": [0.0, 0.0, 0.0], "RPBE": [-5.5, -5.2, -5.0], "range": [5.5, 5.2, 5.0], "range_without_RPBE": [0.0, 0.0, 0.0]}}}, "in_rev-vdW-DF2": {"apart": {"Si2H6*": "Si to 2 Ni and 1 Si; H to 1 Ni; Si to 1 Ni", "H*": "H to 1 Ni and 1 Si", "SiH3SiH2*": "Si to 2 Ni; Si to 1 Ni"}, "along_the_path": {"before": {"eV_against_the_top_on_the_structures_mesh": -0.13, "parting_Si1–H3_Å": 1.78, "bonded": "Si to 2 Ni and 1 Si; H to 1 Ni; Si to 1 Ni"}, "top": {"eV_against_the_top_on_the_structures_mesh": 0.0, "parting_Si1–H3_Å": 2.15, "bonded": "Si to 2 Ni and 1 Si; H to 1 Ni; Si to 1 Ni"}, "after": {"eV_against_the_top_on_the_structures_mesh": -0.13, "parting_Si1–H3_Å": 2.68, "bonded": "Si to 2 Ni and 1 Si; H to 2 Ni; Si to 1 Ni"}}, "at_the_top": {"bonds_to_the_slab_Å": {"Si1–Ni(s)": [2.33, 2.33], "Si1–Si(s)": [2.68], "H3–Ni(s)": [1.5], "Si5–Ni(s)": [2.32]}, "own_bonds_Å": {"Si1–H2": 1.5, "Si1–H4": 1.5, "Si1–Si5": 2.9, "Si5–H6": 1.5, "Si5–H7": 1.49, "Si5–H8": 1.5}, "bader_charge_e": 0.45, "bader_charges_e": {"Si1": 1.69, "H2": -0.63, "H3": -0.14, "H4": -0.63, "Si5": 2.07, "H6": -0.64, "H7": -0.64, "H8": -0.65}, "work_function_eV": {"the_layer_alone": 5.7, "with_it": 5.62}, "wavenumbers_cm-1": "450i 108 138 143 224 258 263 272 356 498 532 543 661 744 872 905 922 927 1825 2095 2106 2118 2123 2142", "to_the_nearest_spectators_Å": ["H3–C(l) 2.63", "H4–C(l) 2.88", "Si5–C(l) 3.35"], "structure_Å": "Si1 0.00 0.00 1.03; H2 -0.66 -0.60 2.23; H3 -2.04 0.65 0.85; H4 0.90 1.10 1.50; Si5 2.14 -1.81 1.77; H6 1.68 -0.87 2.84; H7 1.92 -3.18 2.32; H8 3.61 -1.58 1.64; Si(s) -1.12 -1.39 -0.97; Ni(s) 1.12 -1.56 -0.30; Ni(s) -1.50 0.84 -0.54; C(l) -3.58 -1.30 1.73; C(l) 1.34 3.94 1.76; C(l) 4.37 -4.27 1.33"}}, "doubts": ["Some of these results are doubtful; see the notes after them."], "notes_on_the_results": {"doubts": ["On PET-MAD 7 of 56 starts of Si2H6* broke up, so it may split where it reaches the slab, as most of those starts put it in a ready hole in the layer. Its state is only the lowest that stayed whole.", "On PET-MAD 20 of 40 starts of Si2H6* on the clean face broke up, so it may split as it lands. Its state is only the lowest that stayed whole."]}, "run_times": ["a search for a fragment's layers with the learned potential PET-MAD (112 atoms): 4,357 s on 16 vCPUs (AMD EPYC).", "anneals by molecular dynamics, and relaxations with a learned potential, and not DFT (84 atoms): 110 s on one shared H100.", "relaxations with a learned potential, and not DFT (84 atoms): 2 s on one shared H100.", "rev-vdW-DF2 relaxation of a slab in our DFT code, 5 runs (84 atoms): 111 to 334 s each on 16 vCPUs (AMD EPYC).", "rev-vdW-DF2 single point on a slab in our DFT code, with a search for lower electronic states, 4 runs (84 to 92 atoms): 28 to 457 s each on 16 vCPUs (AMD EPYC, Intel Xeon).", "a search for a fragment's poses with the learned potential PET-MAD (80 atoms): 359 s on 16 vCPUs (AMD EPYC).", "a search for a step's saddles with the learned potential PET-MAD, 2 runs (80 to 92 atoms): 597 to 2,036 s each on 16 vCPUs (AMD EPYC, Intel Xeon).", "a search for a fragment's poses among spectators with the learned potential PET-MAD (92 atoms): 1,264 s on 16 vCPUs (Intel Xeon).", "rev-vdW-DF2 search for a saddle and its ends in our DFT code, with the learned potential PET-MAD choosing the steps (92 atoms): 790 s on 16 vCPUs (AMD EPYC).", "r²SCAN+rVV10 single point on a slab in our DFT code, with a search for lower electronic states, 2 runs (84 to 92 atoms): 198 to 256 s each on 16 vCPUs (Intel Xeon).", "optB88-vdW single point on a slab in our DFT code, with a search for lower electronic states, 2 runs (84 to 92 atoms): 61 to 115 s each on 16 vCPUs (AMD EPYC, Intel Xeon).", "RPBE single point on a slab in our DFT code, with a search for lower electronic states, 2 runs (84 to 92 atoms): 32 to 45 s each on 16 vCPUs (AMD EPYC).", "rev-vdW-DF2 force constants of an adsorbate by finite differences in our DFT code, 2 runs (92 atoms): 286 to 479 s each on 16 vCPUs (AMD EPYC)."]}